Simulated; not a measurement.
{"formula": "Pd5PtSe12", "space_group": "C2/m", "property": "Bader charges", "method": {"name": "r²SCAN+rVV10, with Bader's analysis of the density", "program": "our DFT code", "known_error": "In our tests on over 100 crystals, our DFT code's and VASP's mean charges of an element differed by 0.01 e in the median, and by about 0.3 e at most, in perchlorates, where our DFT code's match a calculation with all the electrons."}, "notes": ["A Bader charge is not an oxidation state: in a salt it's usually smaller, and in an alloy it also counts how the atoms share the space.", "Our own script averages the atoms' charges, and gives any maximum of the density on a bond between two like atoms of a non-metal or metalloid to those atoms.", "Electrons between the atoms, as in an electride, count as an atom's unless the density has a maximum there.", "The values leave out spin–orbit coupling."], "structure": {"cell": {"a": 6.423, "b": 11.124, "c": 10.862, "beta": 101.4}, "sites": [["Pd", "2a", 0, 0, 0], ["Pd", "4g", 0, 0.3333, 0], ["Pd", "4h", 0, 0.1667, 0.5], ["Pt", "2d", 0, 0.5, 0.5], ["Se", "4i", 0.1262, 0, 0.3767], ["Se", "4i", 0.2925, 0, 0.8763], ["Se", "8j", 0.1251, 0.3338, 0.3766], ["Se", "8j", 0.2081, 0.1664, 0.1235]], "relaxed_in": "r²SCAN+rVV10", "starting_structure": "a calculated one from the Alexandria database"}, "values": {"mean_charges_e": {"Pd": 0.3, "Pt": 0.16, "Se": -0.14}, "mean_basin_volumes_Å3": {"Pd": 15.5, "Pt": 17.8, "Se": 23.8}}, "ground_state": {"method": "r²SCAN+rVV10", "program": "our DFT code", "energy_above_hull_meV_per_atom": 16, "magnetic_order": "none"}, "run_times": {"this_property": ["Our DFT code, r²SCAN+rVV10 single point with Bader charges (18 atoms, 320 k-points): 54 s on 16 vCPUs (Intel Xeon)."]}}